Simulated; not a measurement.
{"formula": "KLiSn2Cl6", "space_group": "P1", "property": "band gap", "method": {"name": "HSE06, without phonons or spin–orbit coupling, but for the values that name the coupling", "program": "dft", "known_error": "In our tests on 31 oxides and halides of Zn, Cd, Ga, In, Ge, Sn or Sb, HSE06's gap was nearly always narrower than the measured one, by 0.55 eV on average."}, "notes": ["The change that spin–orbit coupling makes to the gap is from HSE06 made self-consistent with it.", "If this is a halide perovskite, its gap with the coupling is far too narrow: in our tests by 0.5 eV with germanium, and in static cubic cells by 1.1 to 2.1 with tin and 1.5 with lead.", "Coordinates of k are in the reciprocal axes of the conventional cell."], "caution": "The crystal's structure or ground state is in some doubt; see the notes after the results.", "values": {"band_gap_eV": 3.97, "gap_type": "direct", "valence_top_at": "zone-boundary point k = (0.5, 0.5, 0)", "conduction_bottom_at": "zone-boundary point k = (0.5, 0.5, 0)", "least_direct_gap_eV": 3.97, "band_gap_with_spin_orbit_eV": 3.93, "least_direct_gap_with_spin_orbit_eV": 3.93}, "structure": {"cell": {"a": 6.697, "b": 6.743, "c": 7.599, "alpha": 70.29, "beta": 71.36, "gamma": 64.98}, "sites": [["K", "1a", 0, 0, 0], ["Li", "1a", 0.5147, 0.4331, 0.5368], ["Sn", "1a", 0.1615, 0.2982, 0.2966], ["Sn", "1a", 0.7052, 0.8227, 0.6962], ["Cl", "1a", 0.2423, 0.6229, 0.3212], ["Cl", "1a", 0.4202, 0.1577, 0.8458], ["Cl", "1a", 0.3637, 0.7529, 0.6885], ["Cl", "1a", 0.6789, 0.1064, 0.373], ["Cl", "1a", 0.8434, 0.5844, 0.1308], ["Cl", "1a", 0.8862, 0.322, 0.6199]], "relaxed_in": "r²SCAN+rVV10", "starting_structure": "a calculated one from the Alexandria database"}, "ground_state": {"method": "r²SCAN+rVV10", "program": "dft", "energy_above_hull_meV_per_atom": 51, "band_gap_eV": 3.41, "band_gap_with_spin_orbit_eV": 3.37, "magnetic_order": "none"}, "notes_on_the_results": {"notes": ["The remaining notes are on the crystal's structure and ground state.", "The crystal's relaxation moved far from the starting structure."]}, "run_times": {"this_property": ["HSE06 single point with band energies, 2 runs (10 atoms): 13 s (3×3×3 k-mesh, bands at 7 k-points) and 17 s (18 k-points, bands at 1 k-point) on 16 vCPUs.", "HSE06+SOC single point with band energies (10 atoms, 18 k-points, bands at 1 k-point): 48 s on 16 vCPUs (Intel Xeon).", "Together these used 21 vCPU-minutes."]}}